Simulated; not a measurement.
{"formula": "La2Rh5Cu2In", "space_group": "P4/mbm", "property": "plasma frequency and Fermi velocity", "method": {"name": "r²SCAN", "program": "The DFT code and BoltzTraP2 26.3.1", "known_error": "In our tests on 28 metals, its plasma frequencies missed the measured ones by 13% in the median and were mostly too high, most of all in the magnets Fe and FeSn, at 1.7 and 2.6 times the measured."}, "notes": ["BoltzTraP2 interpolated the bands from 2783 irreducible k-points. The sums over the Fermi surface are at 300 K, without spin–orbit coupling. The plasma frequency is Drude's, unscreened. All electrons are taken to have one mean free path λ, which isn't calculated. Correlations that make electrons heavier are left out."], "structure": {"cell": {"a": 9.485, "c": 3.864}, "sites": [["La", "4g", 0.1777, 0.6777, 0], ["Rh", "2c", 0, 0.5, 0.5], ["Rh", "8j", 0.0685, 0.2105, 0.5], ["Cu", "4g", 0.3811, 0.8811, 0], ["In", "2a", 0, 0, 0]], "relaxed_in": "r²SCAN", "starting_structure": "a calculated one from the Alexandria database"}, "values": {"plasma_frequency_eV": 2.73, "rms_fermi_velocity_1e5_m_per_s": 2.44, "resistivity_times_mean_free_path_1e-16_ohm_m2": 19.4, "lowest_plasma_frequency_eV": 2.34, "highest_plasma_frequency_eV": 3.39, "resistivity_times_mean_free_path_along_best_axis_1e-16_ohm_m2": 13.5, "resistivity_times_mean_free_path_along_worst_axis_1e-16_ohm_m2": 24.8}, "ground_state": {"method": "r²SCAN", "program": "dft", "energy_above_hull_meV_per_atom": 66, "magnetic_order": "none"}, "notes_on_the_results": {"notes": ["The plasma frequency is 2.34 eV in the ab plane and 3.39 along c, with a root mean square of 2.73. On their own k-mesh, these sums have 0.83 states per eV and atom at the Fermi level.", "The resistivity times λ is 24.8 × 10⁻¹⁶ Ω m² in the ab plane and 13.5 along c, with a harmonic mean of 19.4."]}, "run_times": {"this_property": ["r²SCAN single point with band energies, 17 runs (20 atoms, 126 k-points): from 20 s (bands at 36 k-points) to 1.8 min (bands at 320 k-points) on 16 vCPUs (Intel Xeon), summing to 20 min.", "BoltzTraP2, band interpolation and Boltzmann transport, 6 runs (20 atoms, 15 bands): from 4 s (36 irreducible k-points) to 80 s (2,783 irreducible k-points) on 4 vCPUs (AMD EPYC), summing to 1.9 min.", "Together these used 5.5 vCPU-hours."]}}